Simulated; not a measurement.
{"property": "segregation of a dopant, solute or vacancy to a planar fault", "host": "Ru", "host_structure": "hcp", "fault": "I1 stacking fault on (0 0 0 1)", "guest": "Cu on a site of Ru", "series": ["Guests on sites of Ru at the I1 stacking fault on (0 0 0 1) in hcp Ru"], "definition": "A segregation energy is that of the cell with the guest at a site, less that with it at the reference, 10.7 Å from the fault's middle. A negative one means that the fault binds the guest.", "method": "r²SCAN, with plane waves and PAW, in a fixed periodic cell of 132 sites, in which the faults lie 23 Å apart and the guest 9.4 Å from its images. The learned potential PET-MAD, which knows no charge, relaxed 15 starts, with the guest or its neighbours pushed off each site. r²SCAN relaxed every atom, from each ideal site, keeping each start's symmetry. The plane waves faded out smoothly about a cutoff of 450 eV, with Gaussian smearing of 0.2 eV, and energies are taken to zero width. It was relaxed on 4×4×1 k-points, and its energy is on 7×7×2. The DFT code's search for lower electronic states ran on each final structure, on the coarser mesh, and included magnetic ones. PBEsol and RPBE repeated the main sites as single points on r²SCAN's structures, at 360 and 360 eV. The structures were scaled by 0.996 for PBEsol and 1.011 for RPBE, which brings the pure host to that functional's own volume. There is no spin–orbit coupling, and no vibration or temperature. Neighbours are listed out to 3.22 Å, or to 1.22 times the nearest one's distance if that is more.", "known_errors": "No segregation energy has been checked directly. The changes that they imply in an intrinsic fault's energy missed their check against four measured alloys of Cu and Ag, with 5 to 10% of solute: all fell, as measured, but the median error was 75% (8 mJ/m²), and the three of Cu fell too far. Wider or longer cells, or denser k-meshes, moved the energies of ten substitutional solutes in nonmagnetic elemental metals by 0.005 eV (5%) on average, and at most by 0.02. Larger cells weren't tried in compounds. A search with three times the starts and no symmetry changed one of 13 cases drawn at random, none of them an interstitial, by over 0.01 eV. That was Ni in TiN, by 0.06, which can leave its site in several directions. A metal's expansion is an estimate, corrected by the finer mesh's stress and a guessed stiffness, and can differ by 0.05 Å from its relaxed structure's.", "doubts": ["Some of these results are doubtful; see the notes after them."], "segregation_energy_on_the_site_nearest_the_fault's_middle_eV": {"r2SCAN": -0.255, "PBEsol": -0.244, "RPBE": -0.247}, "agreement": "The methods agree on the sign. They span 0.011, or 4% of their mean size.", "sites": [{"height_ang": 0.0, "segregation_energy_eV": {"r2SCAN": -0.255, "PBEsol": -0.244, "RPBE": -0.247}, "r2SCAN": {"without_the_guest": {"stacking": "cubic", "neighbours_ang": "6 Ru at 2.673, 6 Ru at 2.704", "bader_charge_e": -0.01}, "neighbours_ang": "4 Ru at 2.665, 2 Ru at 2.670, 4 Ru at 2.740, 2 Ru at 2.745", "move_off_the_site_ang": 0.0, "bader_charge_e": 0.07, "segregation_on_the_coarser_mesh_eV": -0.246}}, {"height_ang": -2.17, "segregation_energy_eV": {"r2SCAN": -0.191, "PBEsol": -0.185, "RPBE": -0.182}, "r2SCAN": {"without_the_guest": {"stacking": "hexagonal", "neighbours_ang": "3 Ru at 2.622, 3 Ru at 2.673, 6 Ru at 2.704", "bader_charge_e": 0.0}, "neighbours_ang": "3 Ru at 2.661, 3 Ru at 2.689, 6 Ru at 2.705", "move_off_the_site_ang": 0.04, "bader_charge_e": 0.07, "segregation_on_the_coarser_mesh_eV": -0.181}}, {"height_ang": -4.28, "segregation_energy_eV": {"r2SCAN": 0.073}, "r2SCAN": {"without_the_guest": {"stacking": "hexagonal", "neighbours_ang": "3 Ru at 2.622, 3 Ru at 2.643, 6 Ru at 2.704", "bader_charge_e": 0.01}, "neighbours_ang": "5 Ru at 2.640, 1 Ru at 2.643, 6 Ru at 2.706", "move_off_the_site_ang": 0.02, "bader_charge_e": 0.07, "segregation_on_the_coarser_mesh_eV": 0.052}}, {"height_ang": -8.55, "segregation_energy_eV": {"r2SCAN": -0.064}, "r2SCAN": {"without_the_guest": {"stacking": "hexagonal", "neighbours_ang": "3 Ru at 2.641, 3 Ru at 2.649, 6 Ru at 2.704", "bader_charge_e": 0.0}, "neighbours_ang": "1 Ru at 2.649, 5 Ru at 2.655, 6 Ru at 2.709", "move_off_the_site_ang": 0.01, "bader_charge_e": 0.07, "segregation_on_the_coarser_mesh_eV": -0.079}}, {"height_ang": -10.68, "role": "the reference", "stands_at_eV": 0.0, "r2SCAN": {"without_the_guest": {"stacking": "hexagonal", "neighbours_ang": "6 Ru at 2.640, 6 Ru at 2.704", "bader_charge_e": 0.0}, "neighbours_ang": "3 Ru at 2.647, 3 Ru at 2.653, 6 Ru at 2.708", "move_off_the_site_ang": 0.0, "bader_charge_e": 0.07}}], "change_in_the_fault's_energy_for_each_percent_of_those_sites_mJ_per_m2": {"about": "It's an estimate for dilute guests spread at random, with no segregation. One part sums the energies on the 5 atomic planes of Ru nearest the fault, and is uncertain by about 8.1, from the reference alone. The other is from the fault's own stress, as each per cent changes the lattice by −0.03%, taken as alike along all axes.", "r2SCAN": -12.8, "its_parts": {"from_the_sites": -12.4, "from_the_lattice": -0.4}}, "relaxation_volume_at_the_reference_from_the_cell's_pressure_r2SCAN_ang3": -1.2, "clean_fault_r2SCAN": {"energy_mJ_per_m2": 353, "expansion_along_the_normal_ang": 0.04, "volume_for_each_site_ang3": 13.52}, "perfect_crystal_r2SCAN": {"space_group": "P6_3/mmc (194)", "unstrained_cell_to_which_the_indices_refer": {"a_ang": 2.704, "b_ang": 2.704, "c_ang": 4.263, "alpha": 90.0, "beta": 90.0, "gamma": 120.0}, "bulk_modulus_at_fixed_shape_and_sites_GPa": 338}, "structures_r2SCAN": {"about": "The atoms are those nearest the guest, in Å from it, with z along the fault's normal.", "cell_ang": [[8.113, -4.684, 0.0], [0.0, 9.368, 0.0], [-1.352, 0.781, 23.483]], "at_a_height_of_0.0_ang": ["Cu 0.000 0.000 0.000", "Ru 0.005 1.547 -2.170", "Ru 1.337 0.778 2.170", "Ru -1.337 -0.778 -2.170", "Ru -0.005 -1.547 2.170", "Ru -1.346 0.777 2.171", "Ru 1.346 -0.777 -2.171", "Ru 2.740 0.001 0.002", "Ru 1.369 -2.374 0.002", "Ru -2.740 -0.001 -0.002", "Ru -1.369 2.374 -0.002", "Ru 1.372 2.377 0.000", "Ru -1.372 -2.377 0.000", "Ru 2.694 -1.556 2.163", "Ru -2.694 1.556 -2.163", "Ru -0.004 3.119 2.163", "Ru 2.703 1.556 -2.163", "Ru -2.703 -1.556 2.163", "Ru 0.004 -3.119 -2.163", "Ru 0.007 -0.004 -4.275", "Ru -0.007 0.004 4.275", "Ru 1.346 -3.902 2.174", "Ru -1.346 3.902 -2.174", "Ru 2.711 -3.126 -2.172", "Ru 4.062 -0.785 -2.172", "Ru -4.062 0.785 2.172", "Ru -2.711 3.126 2.172", "Ru -4.056 -2.342 0.000", "Ru 0.000 4.684 0.000", "Ru -4.056 2.342 0.000"], "at_the_reference": ["Cu 0.000 0.000 0.000", "Ru -1.337 0.772 2.147", "Ru 1.338 0.779 -2.148", "Ru -0.005 -1.549 -2.148", "Ru 1.349 0.773 2.149", "Ru 0.006 -1.555 2.149", "Ru -1.347 0.778 -2.149", "Ru 2.707 -0.001 0.000", "Ru 1.355 -2.344 0.000", "Ru 1.352 2.346 0.000", "Ru -1.356 -2.344 0.000", "Ru -2.708 -0.003 -0.001", "Ru -1.351 2.346 -0.001", "Ru 2.696 -1.556 -2.121", "Ru -2.695 -1.563 2.123", "Ru 0.006 3.115 2.123", "Ru -2.704 -1.557 -2.123", "Ru -0.004 3.121 -2.123", "Ru 2.707 -1.563 2.123", "Ru -0.009 0.005 -4.252", "Ru 0.005 -0.003 4.261", "Ru -4.052 0.779 2.128", "Ru -2.701 3.120 2.128", "Ru 4.054 0.784 -2.128", "Ru 1.348 -3.903 -2.128", "Ru 1.358 -3.909 2.129", "Ru -2.712 3.127 -2.128", "Ru 4.056 2.342 0.000", "Ru 0.000 -4.683 0.000", "Ru -4.055 2.341 0.000"]}, "notes_on_the_results": {"doubts": ["The two farthest sites differ by 0.064 eV, or 25% of the largest energy near the fault, so the reference is that uncertain."]}, "run_times": ["r²SCAN relaxation of the perfect crystal, in the DFT code (2 atoms): 19 s on 8 vCPUs (AMD EPYC).", "r²SCAN relaxation of a fault, with single points of it and of the perfect crystal, in the DFT code (11 atoms): 214 s on 16 vCPUs (AMD EPYC).", "a search of a guest's sites and forms on the learned potential PET-MAD (132 atoms): 67 s on 16 vCPUs (AMD EPYC).", "r²SCAN runs of the wide cell without a guest, in the DFT code, 2 runs (132 atoms): 157 to 324 s each on 16 vCPUs (AMD EPYC).", "r²SCAN relaxation and single point of a guest at one site, in the DFT code, 5 runs (132 atoms): 1,458 to 3,292 s each on 16 vCPUs (AMD EPYC).", "PBEsol search for the perfect crystal's volume, in the DFT code (2 atoms): 7 s on 8 vCPUs (AMD EPYC).", "PBEsol single points on r²SCAN's structures, in the DFT code, 3 runs (132 atoms): 587 to 910 s each on 16 vCPUs (AMD EPYC, Intel Xeon).", "RPBE search for the perfect crystal's volume, in the DFT code (2 atoms): 9 s on 8 vCPUs (AMD EPYC).", "RPBE single points on r²SCAN's structures, in the DFT code, 3 runs (132 atoms): 523 to 826 s each on 16 vCPUs (AMD EPYC)."]}